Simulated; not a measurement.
{"formula": "Mo2Ni3Si", "space_group": "P6_3/mmc", "property": "orbital make-up of the electronic states", "method": {"name": "r²SCAN, with Löwdin's projections of the states", "program": "our DFT code", "known_error": "In our tests on 61 crystals, our DFT code and VASP agreed within 0.05 eV on a centre and 1 point on a share nine times in ten, but another choice of orbitals often changes a share by 10 to 60% of itself, and typically moves a centre by 0.1 eV, or by 0.3 for an early metal's d and 0.7 for a metal's p."}, "notes": ["Our DFT code projects the states on free atoms' orbitals, made orthogonal by Löwdin's method, and our own script averages over energy, so counts and shares are approximate.", "A shell's centre is the mean energy of the middle 80% of its filled states, over all its element's atoms, and its marks are the means around their 10% and 90% points. Its count includes its share of the bonds, so a formally empty shell has one too.", "Energies are from the Fermi level, and states are counted down to −12 eV, or −17 for Mo 4d and Si 3p. A shell may have gaps between its marks, so its centre is a mean and needn't be a level. Weight in a distant band can pull a mark far out, and the centre too.", "Densities of states are of both spins, and are converged to about 5%, except beside narrow peaks and in dips. Those at the Fermi level are averaged over about 0.1 eV, so beside a steep edge they take in its tail.", "The rest of the states lies in shells that aren't named, such as most elements' outer s, or in no orbital, as between the atoms. Most metals' empty p shells aren't projected on, so their neighbours' counts and shares take in part of that weight."], "caution": "The crystal's structure or ground state is in some doubt; see the notes after the results.", "values": {"filled_shells": {"Mo 4d": {"electrons_per_atom": 5.3, "centre_eV": -2.46, "lower_mark_eV": -5.3, "upper_mark_eV": -0.4}, "Ni 3d": {"electrons_per_atom": 8.7, "centre_eV": -2.53, "lower_mark_eV": -4.4, "upper_mark_eV": -0.8}, "Si 3p": {"electrons_per_atom": 3.1, "centre_eV": -4.6, "lower_mark_eV": -6.8, "upper_mark_eV": -1.4}}, "states_at_the_fermi_level_per_eV_per_atom": 0.72, "mean_states_per_eV_per_atom_in_ranges_from_the_fermi_level": {"−1.5 to 0 eV": 1.28, "−0.3 to 0 eV": 1.01, "0 to 0.3 eV": 0.43, "0 to 1.5 eV": 0.57}, "shares_at_the_fermi_level_percent": {"Ni 3d": 47, "Mo 4d": 42, "Si 3p": 4, "the rest": 8}, "states_at_the_fermi_level_per_eV_per_atom_of_its_element": {"Mo 4d": 0.9, "Ni 3d": 0.68, "Si 3p": 0.15}}, "structure": {"cell": {"a": 4.725, "c": 7.468}, "sites": [["Mo", "4f", "1/3", "2/3", 0.0661], ["Ni", "6h", 0.8304, 0.6608, 0.25], ["Si", "2a", 0, 0, 0]], "relaxed_in": "r²SCAN", "starting_structure": "a calculated one from the Materials Project"}, "ground_state": {"method": "r²SCAN", "program": "our DFT code", "energy_above_hull_meV_per_atom": 7, "magnetic_order": "antiferromagnetic", "kind_of_order_is_decided_in_this_method": false}, "notes_on_the_results": {"notes": ["Within 1.5 eV of the Fermi level the density of states, per eV and atom and averaged over about 0.1 eV, is highest (1.63) at −1.30 eV. Within 1.5 eV of the Fermi level it is lowest (0.36) at +0.20 eV.", "The remaining notes are on the crystal's structure and ground state.", "The crystal lies 7 meV per atom above another structure of this formula, one from our own calculations in space group R-3m.", "The magnetic order is undecided, since the lowest states are too close to rank with confidence. DFT often gives a metal weak moments that the real one lacks, so this one's may not be real."]}, "run_times": {"this_property": ["Our DFT code, r²SCAN single point with density of states (24 atoms, 243 k-points, 1,280-point k-mesh for the density of states, spin-polarised): 84 s on 16 vCPUs (AMD EPYC)."]}}